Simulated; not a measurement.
{"film": "amorphous InGaZnO₄ of low density (5.53 g/cm³)", "defect": "one H in an oxygen vacancy", "method": "Plane-wave PAW DFT in VASP 6.6.1, with the potentials In_d, Ga_d_GW, Zn, O and H, at 450 eV, in a periodic amorphous cell of about 72 metal atoms, made self-consistent at the one k-point (¼, ¼, ¼). Each run begins with a rough one in PBEsol, which in a charged cell gives a BRMIX warning, as it starts from neutral atoms. Every run is a single point at a structure that r²SCAN relaxed in our DFT code, in a cell that a learned potential had quenched. A defect's structure is a minimum from a search about one site. It needn't be the lowest there, nor its charge the stable one. The cell has one defect for about 100 O, and a uniform background cancels any charge. Its O are matched to the perfect film's by the least movement, which also names any vacant site, and a distance from the defect is from the nearest of that site and its H. r²SCAN and LAK are meta-GGAs, and HSE06 is a screened hybrid. A shift is a core electron's binding energy, as XPS sees it, less its element's mean in the perfect cell. An initial-state shift has no hole, and is that of the depth of r²SCAN's 1s level, for the metals too. A shift with the hole comes from the cost in total energy of taking an electron from one atom's O 1s, In 3d, Ga 2p or Zn 2p shell and out of the cell, while the valence electrons relax, without spin, and the atoms and the other core electrons are held. That cost less the 1s level's depth is set against its mean over eight O, or two atoms of that metal, drawn at random from the perfect cell, and the difference is added to the initial-state shift. A defect's cell is aligned with the perfect one on the levels of the half of the atoms that lie furthest from the defect. The atoms described are any hydroxyl's O, the nearest metal to any H on metal and, where electrons are trapped, the nearby metal or pair of metals whose spheres gain most s electrons in r²SCAN. Beside an H, those must also match the metals that hold the electrons in our DFT code. If that leaves no O or no metal, the most changed one is added, which is that within 4 Å whose 1s level the defect moves most, up or down. In, Ga and Zn count as bonded to O within 2.65, 2.35 and 2.5 Å, and to H within 2.45, 2.2 and 2.25, and H to O within 1.3.", "film's_making": "The film is modelled by 8 cubic, periodic and stoichiometric cells of 168 atoms, with no surface and no hydrogen of their own. A learned potential cooled each from a melt, at 10 K/ps from 1,900 to 700 K, in a swollen box that it then released, which left it less dense, with wider voids. r²SCAN relaxed the cells to zero pressure, though a cube keeps a shear stress of about 1 GPa, and aged them: it put a vacancy (neutral, and +2) or a proton at each O, or a hydride beside each metal atom, relaxed, undid that and relaxed again, and kept any form that was over 0.04 eV lower with no O–O or metal–metal bond. A wider search can still find lower ones. A sputtered or ALD film isn't made so, and its structure may differ.", "known_errors": "An initial-state shift can have the wrong sign beside a defect: in our first 450 or so defects, r²SCAN's hole added 0.4 to 1.0 eV at a hydroxyl, and took 0.3 to 1.0 eV from a metal with trapped electrons, 0.2 ± 0.1 from a hydride's metal and 0.1 ± 0.2 from an O beside a vacancy. Beside a charged defect that was alone, with no free carriers, the shifts would be roughly 0.2 eV higher for each positive charge and lower for each negative one, which can be 100% of them, and that isn't added. The few drawn atoms leave the zero of the shifts with a hole unsure by about 0.04 eV, or 8% of a shift of 0.5 eV. In five defects' cells, a cutoff of 600 eV or four k-points moved r²SCAN's shifts by at most 0.01 eV, or 2% of their mean size. Between gases, such shifts were within about 5% of those of PySCF with all electrons, though each metal had only two or three gases. No larger cell was tried, and no second code has repeated a film.", "lab_check": "Against hydroxyls' measured O 1s shifts in eight crystalline hydroxides and oxyhydroxides, r²SCAN's were 14% (0.16 eV) off on average, mostly too small, which passes our bar of 25%. LAK's and HSE06's were 12% off. In amorphous InGaZnO₄, ZnGa₂O₄ and ZnAl₂O₄, seven separations of O 1s from a metal's line, less the same in that metal's own oxide, were 92% (0.23 eV) off in r²SCAN, which misses that bar, though the sources themselves scatter by 0.1 to 0.3 eV. The shifts of metal–metal bonds in GaSe and InSe had the right sign and were 33% too small, but are too few for a test. No shift at a vacancy or a hydride was checked.", "series": "XPS shifts: single H atoms in oxygen vacancies in amorphous InGaZnO₄ of low density (5.53 g/cm³)", "cell": {"name": "cell 3, site 84", "atoms_with_no_defect": "In24 Ga24 Zn24 O96", "side_Å": 13.13, "film's_density_g/cm³": 5.53}, "charge": "+1", "hydrogen_is": "H on metal", "metals_about_the_vacant_site_in_the_perfect_film": "In3Ga", "atoms_within_4_Å_of_the_defect_or_described_below,_by_their_numbers_in_this_cell,_xyz_in_Å": "the vacant site: 0.39 0.20 -0.07; H 167: 0.00 0.00 0.00; Ga 38: -1.49 0.24 -0.35; O 139: 2.11 1.49 1.09; In 13: 1.12 -0.11 2.25; In 1: 1.97 -1.62 -0.75; In 15: 1.86 2.02 -1.10; O 152: -0.91 -0.35 2.50; O 125: 2.78 0.13 -1.44; O 160: 1.69 -1.82 1.31; O 144: 0.35 -2.03 -1.96; O 106: -1.82 0.01 -2.24; O 79: -2.04 1.99 -0.63; O 143: -3.06 -0.27 0.43; O 98: 0.63 1.95 -2.77; Ga 24: 0.95 2.79 1.86; O 72: 0.84 3.52 0.03; Ga 37: -0.80 -1.21 -3.20; O 77: -0.94 2.95 1.97; O 133: 0.81 1.65 3.44; Ga 36: -2.77 1.62 -2.33", "atoms": [{"line": "O 1s of atom 139", "is": "the most changed O within 4 Å", "neighbours_(and_how_many_O_each_metal_has)": "Ga at 1.91 Å (5 O), In at 2.22 Å (5 O), In at 2.24 Å (5 O), In at 2.26 Å (5 O)", "from_the_defect_Å": 2.45, "in_the_perfect_film": "Ga at 1.89 Å (5 O), In at 2.12 Å (6 O), In at 2.26 Å (6 O), In at 2.26 Å (6 O)", "moved_from_there_Å": 0.28, "initial-state_shift_in_r²SCAN_eV": 0.61, "of_which_the_change_from_the_perfect_film_eV": 0.41, "shift_with_the_hole_eV": {"r²SCAN": 0.39, "LAK": 0.42, "HSE06": 0.42}}, {"line": "Ga 2p of atom 38", "is": "the nearest metal to an H on metal", "neighbours": "O at 1.83, 1.85 and 1.93 Å; H at 1.55 Å; nearest metal Ga at 2.73 Å", "from_the_defect_Å": 1.55, "in_the_perfect_film": "O at 1.81, 1.84, 1.86 and 1.93 Å; nearest metal Ga at 2.74 Å", "moved_from_there_Å": 0.12, "initial-state_shift_in_r²SCAN_eV": 0.41, "of_which_the_change_from_the_perfect_film_eV": 0.13, "shift_with_the_hole_eV": {"r²SCAN": 0.32, "LAK": 0.33, "HSE06": 0.32}}], "other_atoms_within_4_Å": {"columns": "the atom (and its neighbours), its distance from the defect in Å, its initial-state shift in r²SCAN, and the change in that from the perfect film, in eV", "rows": ["In 13 (5 O, was 6 O) 2.45 0.20 0.29", "In 1 (4 O, was 5 O) 2.51 0.17 0.31", "In 15 (5 O, was 6 O) 2.56 0.22 0.19", "O 152 (In3) 2.68 -0.19 0.22", "O 125 (In2Ga) 2.76 0.20 0.25", "O 160 (In3) 2.77 0.05 0.30", "O 144 (InGaZn) 2.84 -0.20 0.06", "O 106 (Ga3) 2.89 0.09 -0.06", "O 79 (InGa2) 2.92 -0.24 -0.03", "O 143 (Ga2Zn) 3.10 0.12 -0.04", "O 98 (In2Zn) 3.23 -0.40 -0.03", "Ga 24 (5 O) 3.28 0.32 0.11", "O 72 (In3Ga) 3.36 0.11 0.15", "Ga 37 (4 O) 3.52 -0.32 0.01", "O 77 (In3Ga) 3.67 0.01 0.10", "O 133 (In3Ga) 3.82 0.16 0.16", "Ga 36 (4 O) 3.97 0.07 -0.03"]}, "initial-state_shifts_in_r²SCAN_of_the_cell's_95_O": {"mean_change_from_the_perfect_film_of_the_12_within_4_Å_eV": 0.12, "greatest_eV": {"here": 0.8, "at_the_same_sites_in_the_perfect_film": 0.8}, "number_over_+0.8_eV": {"here": 1, "at_the_same_sites_in_the_perfect_film": 1}}, "rough_addition_to_the_shifts_beside_the_defect_if_it_were_alone,_with_no_background_or_free_carriers,_as_a_point_charge_in_the_film's_calculated_static_permittivity_eV": 0.23, "mean_seconds_for_one_hole_on_16_vCPUs,_with_the_last_two_starting_from_r²SCAN's_orbitals": {"the start in PBEsol": 270, "r²SCAN": 452, "LAK": 464, "HSE06": 2552}, "run_times": ["r²SCAN ground state, with core levels and field gradients, in VASP, 2 runs (168 atoms): 896 to 1,100 s each on 16 vCPUs (AMD EPYC, Intel Xeon).", "single points with a core hole in r²SCAN, then LAK, then HSE06, in VASP, 2 runs (168 atoms): 3,701 to 3,778 s each on 16 vCPUs (AMD EPYC, Intel Xeon).", "LAK ground state, with core levels and field gradients, in VASP (168 atoms): 1,083 s on 16 vCPUs (AMD EPYC).", "HSE06 ground state, with core levels and field gradients, in VASP (168 atoms): 3,339 s on 16 vCPUs (AMD EPYC)."]}